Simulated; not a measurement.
{"formula": "ZnGaAlF6", "space_group": "P312", "property": "Raman spectrum", "method": {"name": "harmonic modes at Γ, from force constants, Born charges and Raman tensors by perturbation theory in r²SCAN, with Placzek's formula for a powder's areas at 532 nm and 300 K, off resonance", "program": "The DFT code, with our own scripts for the modes, their symmetries and their areas", "known_error": "In our tests on 40 insulators, half of 110 measured Raman lines were met within 1.4%, and nine in ten within 7%; the line of largest area was the one that is measured strongest in 8 of 10 crystals (whose spectra we took from memory), and no efficiency was set against a measured one."}, "notes": ["Strongest means of largest area. Widths aren't calculated, and a narrow line may stand taller.", "Only a few kinds of bond are examined in naming a mode's motion, so it may also stretch others.", "Stability away from Γ wasn't calculated.", "The remaining notes are on the crystal's structure and ground state.", "The gap of a halide in r²SCAN is typically 25 to 35% too narrow, by our tests."], "caution": "Some of these results are doubtful; see the notes after them.", "values": {"lines_allowed_by_symmetry": 11, "strongest_line_cm-1": 527, "strongest_line_percent_of_area": 39, "strongest_line_efficiency_1e-9_per_cm_per_sr": 20, "total_efficiency_1e-9_per_cm_per_sr": 51, "lines": [{"frequency_cm-1": 63, "symmetry": "E", "area_percent_of_strongest": 2, "kinetic_energy_and_motion": "Ga 74%, F 16%"}, {"frequency_cm-1": 131, "symmetry": "E", "area_percent_of_strongest": 11, "kinetic_energy_and_motion": "F 97%"}, {"frequency_cm-1": 217, "symmetry": "A1", "area_percent_of_strongest": 15, "kinetic_energy_and_motion": "F 100%"}, {"frequency_cm-1": 222, "symmetry": "E", "area_percent_of_strongest": 1, "kinetic_energy_and_motion": "F 79%, Zn 21%"}, {"frequency_cm-1": 254, "symmetry": "E", "area_percent_of_strongest": 1, "kinetic_energy_and_motion": "F 65%, Zn 33%"}, {"frequency_cm-1": 340, "symmetry": "E", "area_percent_of_strongest": 5, "kinetic_energy_and_motion": "F 85%"}, {"frequency_cm-1": 363, "symmetry": "E", "area_percent_of_strongest": 7, "kinetic_energy_and_motion": "F 94%"}, {"frequency_cm-1": 423, "symmetry": "E", "area_percent_of_strongest": 5, "kinetic_energy_and_motion": "F 80%, Al 18%"}, {"frequency_cm-1": 452, "symmetry": "A1", "area_percent_of_strongest": 85, "kinetic_energy_and_motion": "F 100%"}, {"frequency_cm-1": 527, "symmetry": "A1", "area_percent_of_strongest": 100, "kinetic_energy_and_motion": "F 100%; stretches Al–F"}, {"frequency_cm-1": 566, "symmetry": "E", "area_percent_of_strongest": 25, "kinetic_energy_and_motion": "Al 58%, F 41%; stretches Al–F"}], "optical_modes_by_where_symmetry_allows_them": {"Raman": "3A1", "infrared": "5A2", "Raman and infrared": "8E"}, "mean_electronic_permittivity": 2.38}, "structure": {"cell": {"a": 5.162, "c": 5.583}, "sites": [["Zn", "1a", 0, 0, 0], ["Ga", "1d", "1/3", "2/3", 0.5], ["Al", "1e", "2/3", "1/3", 0], ["F", "6l", 0.3644, 0.0572, 0.8156]], "relaxed_in": "r²SCAN", "starting_structure": "a calculated one from the Alexandria database"}, "ground_state": {"method": "r²SCAN", "program": "dft", "energy_above_hull_meV_per_atom": 118, "magnetic_order": "none"}, "notes_on_the_results": {"notes": ["The line at 452 cm⁻¹ is 85% as strong as the strongest, so a small error could make them change places.", "In the vibration at 527 cm⁻¹, with the largest move of an atom taken as 0.1 Å, the first-order changes of length include +0.10 Å for Al–F (1.82 Å long) and −0.02 Å for Zn–F (2.03 Å long).", "Polar modes are given at their transverse frequencies, with only the Raman area that is scattered within about 15 cm⁻¹ of those. Their longitudinal and oblique waves scatter at other frequencies, up to 645 cm⁻¹, and are left out of the lines, the total and the shares."]}, "run_times": {"this_property": ["r²SCAN DFPT Γ-point phonons, permittivity and Born charges with their ground state (9 atoms, 81 k-points, further k-points of its own for the field's response): 32 s on 16 vCPUs (Intel Xeon).", "r²SCAN DFPT Raman tensors and χ⁽²⁾ with their ground state (9 atoms, 3×3×3 k-mesh, 4×4×4 k-mesh for the density and further k-points of its own for the field's response): 33 s on 16 vCPUs (Intel Xeon).", "Together these used 17 vCPU-minutes."]}}